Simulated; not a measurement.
{"formula": "MnSb2S4", "space_group": "Pnma", "property": "lattice thermal conductivity", "of": {"temperature_K": 300}, "method": {"name": "the phonons' Boltzmann equation with three-phonon, four-phonon and isotope scattering but none by spins, and wave-like tunnelling between branches, on forces from r²SCAN", "program": "The DFT code, phono3py 4.13 and FourPhonon 1.3, with our own scripts for the force constants", "known_error": "In our test of r²SCAN near 300 K on 7 crystals with such strongly damped phonons, it was typically a factor of 1.4 from the measured value, and mostly too low. None of those was a metal or a magnet, or held hydrogen."}, "notes": ["The conductivity is a mean over directions, for the perfect lattice as it is at 0 K, whether or not that survives to this temperature.", "The force constants were fitted to the forces in 26 randomly displaced supercells, with Born charges found by perturbation theory with PBEsol+U, on the crystal as relaxed in that, with a U of 3.9 eV on Mn.", "The strongest bonds set the cubic forces' share, which says little of a loosely held atom.", "The carriers' medians are weighted by the heat that each mode carries, and that of the free path needn't be the product of the other two. These medians follow whichever modes still carry the heat, so more scattering can raise them.", "The carriers' speed along a direction is only its part that way, and the figures that name no direction are of the mean.", "Branches are counted from the lowest at each wavevector.", "The phonons' mesh has 195 wavevectors, and a listed mode's share of the heat is that of all its equivalent wavevectors together. The modes nearest Γ also stand for the longer waves that the mesh misses, so their shares, and those of the lowest frequencies, depend on the mesh.", "Tunnelling between branches is in the conductivity, and is left out of the shares of the heat and of the medians.", "The grains' walls are taken to scatter every phonon. The values by axis within one grain have the bulk crystal's tunnelling.", "An element's sites are numbered in the order in which the structure lists them.", "The heat capacity and the diffusivity too are the vibrations' alone.", "Wavevectors q are in the reciprocal axes of the conventional cell.", "The values leave out spin–orbit coupling.", "The remaining notes are on the crystal's structure and ground state.", "A real form can lie above another if it is made at high pressure or temperature. DFT can also misrank two forms, as r²SCAN puts rutile above anatase, and hcp Co above bcc.", "A non-collinear magnetic order, of which none was calculated, may be lower.", "r²SCAN can choose the wrong magnetic order, or give one to a crystal that really has none."], "caution": "Some of these results are doubtful; see the notes after them.", "values": {"conductivity_W_per_m_K": 1.4, "conductivity_by_axis_W_per_m_K": {"a": 0.82, "b": 2.6, "c": 0.71}, "isotopically_pure_conductivity_W_per_m_K": 1.4, "conductivity_in_100_nm_grains_W_per_m_K": 1.1, "conductivity_by_axis_within_one_100_nm_grain_W_per_m_K": {"a": 0.6, "b": 2.3, "c": 0.49}, "frequency_below_which_heat_is_carried_in_100_nm_grains_cm-1": {"50%": 44, "90%": 99}, "percent_of_heat_by_the_lowest_three_branches_in_100_nm_grains": 45, "lattice_thermal_diffusivity_mm2_per_s": 0.83, "isochoric_heat_capacity_MJ_per_m3_K": 1.67, "heat_carriers": {"median_free_path_nm": 16, "median_speed_km_per_s": 1.8, "median_lifetime_ps": 9.7, "percent_of_heat_capacity_that_carries_half_the_heat": 1.1}, "heat_carriers_along_the_best_direction": {"median_speed_km_per_s": 1.6, "median_lifetime_ps": 6.3, "percent_of_heat_capacity_that_carries_half_the_heat": 1.5}, "heat_carriers_along_the_worst_direction": {"median_speed_km_per_s": 1.3, "median_lifetime_ps": 32, "percent_of_heat_capacity_that_carries_half_the_heat": 0.07}, "frequency_below_which_heat_is_carried_cm-1": {"50%": 35, "90%": 92}, "percent_of_heat_by_frequency_cm-1": {"0 to 20": 25, "20 to 40": 30, "40 to 60": 21, "60 to 80": 10, "80 to 100": 7, "100 to 120": 2, "120 to 140": 1, "over 140": 5}, "percent_of_heat_by_branch": {"1": 26, "2": 16, "3": 12, "4": 4, "5": 5, "6": 4, "7 to 84": 33}, "modes_that_carry_the_most_heat": [{"branch": 3, "at": "q = (1/5, 0, 0)", "equivalent_wavevectors": 2, "frequency_cm-1": 17, "speed_km_per_s": 2.9, "lifetime_ps": 42, "percent_of_heat": 2.9}, {"branch": 3, "at": "q = (0, 0, 1/3)", "equivalent_wavevectors": 2, "frequency_cm-1": 19, "speed_km_per_s": 2.3, "lifetime_ps": 39, "percent_of_heat": 2.6}, {"branch": 1, "at": "q = (1/5, 0, 0)", "equivalent_wavevectors": 2, "frequency_cm-1": 12, "speed_km_per_s": 1.9, "lifetime_ps": 78, "percent_of_heat": 2.5}, {"branch": 1, "at": "q = (0, 0, 1/3)", "equivalent_wavevectors": 2, "frequency_cm-1": 15, "speed_km_per_s": 1.8, "lifetime_ps": 55, "percent_of_heat": 2.4}, {"branch": 1, "at": "q = (1/5, 1/13, 1/3)", "equivalent_wavevectors": 8, "frequency_cm-1": 21, "speed_km_per_s": 1.9, "lifetime_ps": 19, "percent_of_heat": 2.3}, {"branch": 1, "at": "q = (1/5, 0, 1/3)", "equivalent_wavevectors": 4, "frequency_cm-1": 14, "speed_km_per_s": 1.4, "lifetime_ps": 53, "percent_of_heat": 2.2}, {"branch": 2, "at": "q = (1/5, 1/13, 0)", "equivalent_wavevectors": 4, "frequency_cm-1": 18, "speed_km_per_s": 2.0, "lifetime_ps": 31, "percent_of_heat": 2.1}, {"branch": 1, "at": "q = (0, 1/13, 0)", "equivalent_wavevectors": 2, "frequency_cm-1": 14, "speed_km_per_s": 2.1, "lifetime_ps": 43, "percent_of_heat": 2.0}], "heat_capacity_weighted_anharmonic_linewidth_percent_of_frequency": 4.8, "cubic_forces_at_classical_thermal_displacements_percent_of_harmonic": 19, "four_phonon_percent_of_heat_carrying_phonons_scattering": 9, "tunnelling_percent_of_conductivity": 16}, "structure": {"cell": {"a": 11.601, "b": 3.811, "c": 14.648}, "sites": [["Mn", "4c", 0.1838, 0.25, 0.1644], ["Sb", "4c", 0.0412, 0.25, 0.6183], ["Sb", "4c", 0.3583, 0.25, 0.4433], ["S", "4c", 0.0744, 0.25, 0.3149], ["S", "4c", 0.1964, 0.25, 0.7284], ["S", "4c", 0.2735, 0.25, 0.007], ["S", "4c", 0.4547, 0.25, 0.5948]], "relaxed_in": "r²SCAN", "starting_structure": "a measured one from the Crystallography Open Database"}, "ground_state": {"method": "r²SCAN", "program": "dft", "energy_above_hull_meV_per_atom": 12, "magnetic_order": "antiferromagnetic"}, "notes_on_the_results": {"notes": ["The forces are those of the antiferromagnetic state that was calculated, at 0 K. Its spins then have less symmetry than the crystal, so the fit averages the force constants over their domains, and misses the harmonic forces by 0.5%. Heat that the spins carry is left out, and so is their scattering of phonons. That scattering would lower the lattice's part, above all where the spins are disordered. In our test at 300 K, MnF₂, MnO and MnTe, and NiO and Fe₂O₃ with a U, came out at 0.7 to 1.4 times their measured conductivities, but Cr₂O₃ at 3.4 times.", "The conductivity would be 9% higher without four-phonon scattering, and 1% lower in the relaxation-time approximation.", "Our own correction for the longest sound waves, which phono3py's mesh samples poorly, gives 12% of the conductivity.", "Tunnelling isn't calculated again for the mean values without four-phonon scattering, with one isotope of each element and in grains, but is held at 0.23 W/(m K).", "By the fitted force constants, the lowest optical mode at Γ is 35 cm⁻¹, moving the atoms mostly along b, with 73% of its kinetic energy on Sb (61% on Sb2 and 12% on Sb1) and 17% on S; and the lowest mode of the waves that double the cell, at q = (0, 0, 1/2), is 21 cm⁻¹, moving the atoms mostly along a, with 59% of its kinetic energy on Sb (32% on Sb1 and 27% on Sb2), 28% on S and 12% on Mn. Under 40 cm⁻¹ the fit can be off by tens of cm⁻¹, and can hide a weak instability.", "At 300 K its phonons are strongly damped. Heat then also shifts their frequencies, which is left out, and can change the value by a third or more.", "The fitted force constants give no imaginary phonon.", "Its harmonic spectrum, by frozen waves, leaves it unsettled whether any mode is imaginary.", "The remaining notes are on the crystal's structure and ground state.", "Another structure of this formula, one from the Materials Project in space group C2/m, lies 9 meV per atom below the crystal.", "Without a U, the gap in r²SCAN of a compound with moments on an open d shell can be several times too narrow."]}, "run_times": {"this_property": ["Drawing of randomly displaced supercells: 4 s on 4 vCPUs (AMD EPYC).", "r²SCAN single point, 30 runs (spin-polarised): from 79 s (224 atoms, 1 k-point) to 7.3 min (280 atoms, 4 k-points) on 16 vCPUs (AMD EPYC), summing to 90 min.", "PBEsol+U single point, 2 runs (56 atoms, spin-polarised): 35 s (12 k-points) and 1.9 min (40 k-points) on 16 vCPUs (AMD EPYC).", "PBEsol+U relaxation (56 atoms, 12 k-points, spin-polarised, 11 steps): 1.8 min on 16 vCPUs (AMD EPYC).", "PBEsol+U single point with band energies, 3 runs (56 atoms, 40 k-points, spin-polarised): from 2.8 min (bands at 68 k-points) to 4.2 min (bands at 69 k-points) on 16 vCPUs (AMD EPYC), summing to 10 min.", "PBEsol+U DFPT permittivity and Born charges with their ground state (56 atoms, 24 k-points, spin-polarised): 91 min on 32 vCPUs (Intel Xeon).", "phono3py and FourPhonon, phonon Boltzmann transport with three-phonon scattering and randomly sampled four-phonon processes, after a fit of force constants to given forces (28 atoms, 195 three-phonon q-points): 6.7 min on 16 vCPUs (Intel Xeon).", "Together these used 78 vCPU-hours."]}}